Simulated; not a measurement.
{"formula": "C12H16I3KMnO15", "space_group": "P1", "property": "band gap and magnetic moments under pressure", "method": {"name": "r²SCAN+U+rVV10 (U = 1.7 eV on Mn), from cells of slightly less and more volume with the shape and atoms relaxed, at 0 K", "program": "dft", "known_error": "In our tests of r²SCAN on nine mostly stiff crystals without moments, the gap's dE/d ln V was on average 1.0 eV from the measured one and its dE/dP 7 meV per GPa, though a soft crystal's error per GPa can be many times that, and those tests say nothing of a magnet's slopes."}, "notes": ["The slopes leave out spin–orbit coupling, which can change them.", "The remaining notes are on the crystal's structure and ground state.", "In our tests on oxides of divalent Mn or Ni, the gap in r²SCAN with a U was mostly too narrow, by up to 1.8 eV.", "With spin–orbit coupling a gap in r²SCAN+U+rVV10 is usually too narrow, so it needn't be nearer the real one than the gap without.", "r²SCAN+U+rVV10 can choose the wrong magnetic order, or give one to a crystal that really has none."], "caution": "Some of these results are doubtful; see the notes after them.", "values": {"gap_slope_with_pressure_meV_per_GPa": -25.4, "gap_slope_with_log_volume_eV": 0.51, "least_direct_gap_slope_with_log_volume_eV": 0.36, "log_moment_slope_with_log_volume": 0.0, "hydrostatic_bulk_modulus_GPa": 19.9}, "structure": {"cell": {"a": 5.752, "b": 9.037, "c": 10.891, "alpha": 92.43, "beta": 92.36, "gamma": 97.21}, "sites": [["K", "1a", -0.0027, 0.0049, -0.003], ["Mn", "1a", 0.6181, 0.0968, 0.7326], ["H", "1a", 0.0656, 0.0039, 0.6996], ["H", "1a", 0.0844, 0.6407, 0.9173], ["H", "1a", 0.1377, 0.6528, 0.7157], ["H", "1a", 0.1423, 0.0216, 0.2883], ["H", "1a", 0.1585, 0.2713, 0.3025], ["H", "1a", 0.2701, 0.3443, 0.0066], ["H", "1a", 0.3975, 0.3648, 0.8149], ["H", "1a", 0.4405, 0.4218, 0.1883], ["H", "1a", 0.4835, 0.9571, 0.9577], ["H", "1a", 0.5043, -0.0106, 0.3936], ["H", "1a", 0.523, 0.3284, 0.4207], ["H", "1a", 0.463, 0.1324, 0.9658], ["H", "1a", 0.7054, 0.4957, 0.9132], ["H", "1a", 0.8357, 0.0858, 0.5025], ["H", "1a", 0.8011, 0.491, 0.6389], ["H", "1a", 0.9078, 0.7943, 0.5909], ["C", "1a", 0.2671, 0.0739, 0.5169], ["C", "1a", 0.303, 0.2167, 0.2678], ["C", "1a", 0.4292, 0.3013, 0.1663], ["C", "1a", 0.4975, 0.0923, 0.4499], ["C", "1a", 0.5049, 0.223, 0.3657], ["C", "1a", 0.6127, 0.7616, 0.7022], ["C", "1a", 0.6755, 0.2579, 0.1806], ["C", "1a", 0.738, 0.4366, 0.8268], ["C", "1a", 0.7788, 0.5484, 0.7274], ["C", "1a", 0.8719, 0.8036, 0.6893], ["C", "1a", 0.9555, 0.3576, 0.8464], ["C", "1a", 0.9758, 0.6788, 0.7549], ["O", "1a", 0.0091, 0.7207, 0.8812], ["O", "1a", 0.0809, 0.0391, 0.4531], ["O", "1a", 0.1417, 0.4362, 0.8874], ["O", "1a", 0.2263, 0.0696, 0.2213], ["O", "1a", 0.2799, 0.0951, 0.6325], ["O", "1a", 0.3373, 0.2629, 0.0467], ["O", "1a", 0.4676, 0.8482, 0.7046], ["O", "1a", 0.484, 0.0465, 0.9104], ["O", "1a", 0.5437, 0.3293, 0.7896], ["O", "1a", 0.5605, 0.6168, 0.7147], ["O", "1a", 0.6896, 0.1159, 0.5377], ["O", "1a", 0.7177, 0.2216, 0.2966], ["O", "1a", 0.8155, 0.2512, 0.1017], ["O", "1a", 0.9282, 0.9493, 0.7392], ["O", "1a", 0.9373, 0.2208, 0.8185], ["I", "1a", 0.2183, 0.5984, 0.4385], ["I", "1a", 0.498, 0.7347, 0.0816], ["I", "1a", 0.8716, 0.6737, 0.2626]], "relaxed_in": "r²SCAN+U+rVV10 (U = 1.7 eV on Mn)", "starting_structure": "a measured one from the Crystallography Open Database"}, "ground_state": {"method": "r²SCAN+U+rVV10", "program": "dft", "energy_above_hull_meV_per_atom": 160, "band_gap_eV": 2.0, "band_gap_with_spin_orbit_eV": 1.88, "magnetic_order": "ferromagnetic", "kind_of_order_is_decided_in_this_method": false}, "notes_on_the_results": {"notes": ["With 2% less and more volume (steps of 0.02 in ln V), and the shape and atoms relaxed, in the same magnetic order, the pressure changes by +0.43 and −0.37 GPa, which is a bulk modulus of 19.9 GPa. Each 1% of volume changes a by 0.32%, b by 0.23% and c by 0.43%, and the angles too.", "The r²SCAN+U+rVV10 gap changes by −9 meV when squeezed and by +11 meV when stretched, so dE/d ln V is 0.51 eV and dE/dP is −25.4 meV per GPa.", "The least direct gap changes by −6 meV when squeezed and by +8 meV when stretched, so its dE/d ln V is 0.36 eV and its dE/dP is −17.9 meV per GPa.", "The integral of the spin density's size, which is 0.10 μB per atom, changes by 0.00% when squeezed and by 0.00% when stretched, so d ln m/d ln V is 0.00. The net moment doesn't change.", "A slope of under 1 eV in the volume is within the method's error, so even its sign is unsure.", "The remaining notes are on the crystal's structure and ground state.", "The magnetic order is undecided, since the lowest states are too close to rank with confidence."]}, "run_times": {"this_property": ["r²SCAN+U+rVV10 relaxation in a fixed cell, 9 runs (48 atoms, 72 k-points, spin-polarised): from 3.8 min (5 steps) to 6.7 min (10 steps) on 16 vCPUs (AMD EPYC), summing to 48 min.", "r²SCAN+U+rVV10 single point with band energies, 3 runs (48 atoms, 72 k-points, bands at 38 k-points, spin-polarised): 94 s to 1.9 min each on 16 vCPUs (AMD EPYC), summing to 5.2 min.", "Together these used 14 vCPU-hours."]}}